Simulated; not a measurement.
{"formula": "NdScO3", "space_group": "Pnma", "property": "the elastic constants, and the bulk, shear and Young's moduli", "method": {"name": "small strains, starting from the crystal as relaxed in vdW-DF3-opt2", "program": "VASP 6.6.1", "run_in": "vdW-DF3-opt2", "as_run": ["VASP strained the relaxed crystal, in vdW-DF3-opt2."], "in_general": "The cell is strained slightly along each independent direction, its atoms are relaxed, and the elastic constants are read from the stresses, in the ground state's own method and magnetic order. The moduli are Hill's means for a dense polycrystal at 0 K. They say how a perfect crystal gives at first, and nothing of when it yields or breaks. Our DFT code, VASP or ABINIT gives the forces and stresses, and our own scripts fit the constants to them. Outside our DFT code they also relax the atoms, and they correct VASP's stress for its cutoff.", "caveats": ["Our PAW files hold the 4f electrons of Nd in the core, as those of a trivalent ion, so its 4f moments and levels are left out unless a method treats that shell by name."]}, "notes": ["VASP strained the relaxed crystal, in vdW-DF3-opt2."], "structure": {"cell": {"a": 5.795, "b": 7.999, "c": 5.568}, "sites": [["Nd", "4c", 0.0571, 0.25, 0.4845], ["Sc", "4a", 0, 0, 0], ["O", "4c", 0.4604, 0.25, 0.6083], ["O", "8d", 0.1999, 0.5571, 0.6984]], "relaxed_in": "vdW-DF3-opt2", "starting_structure": "a measured one from the Crystallography Open Database"}, "values": {"bulk_modulus_in_GPa": 170, "shear_modulus_in_GPa": 86, "Young's_modulus_in_GPa": 220}, "notes_on_the_results": {"notes": ["Elastic constants in GPa (atoms relaxed under strains of about 1%, x along a and y in the plane of a and b): C₁₁ = 279, C₁₂ = 112, C₁₃ = 129, C₂₂ = 262, C₂₃ = 112, C₃₃ = 282, C₄₄ = 86.9, C₅₅ = 84.0, C₆₆ = 103.", "A polycrystal, by Hill's mean: bulk modulus 170 GPa, shear modulus 85.6 GPa, Young's modulus 220 GPa, Poisson's ratio 0.28."]}, "run_times": {"this_calculation": ["The learned potential PET-OMat, finite-difference Hessian to precondition DFT's relaxation, 7 runs (20 atoms): 12 to 14 s each on 4 vCPUs (AMD EPYC), summing to 90 s.", "VASP, vdW-DF3-opt2 relaxation in a fixed cell for the elastic constants, 7 runs (20 atoms, 72 k-points): from 3.3 min (2 steps) to 17 min (3 steps) on 32 vCPUs, summing to 51 min.", "Together these used 27 vCPU-hours."]}}